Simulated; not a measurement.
{"formula": "Zn9Ga2Al", "space_group": "P4/mmm", "property": "plasma frequency and Fermi velocity", "method": {"name": "r²SCAN", "program": "The DFT code and BoltzTraP2 26.3.1", "known_error": "In our tests on 28 metals, its plasma frequencies missed the measured ones by 13% in the median and were mostly too high, most of all in the magnets Fe and FeSn, at 1.7 and 2.6 times the measured."}, "notes": ["BoltzTraP2 interpolated the bands from 5066 irreducible k-points. The sums over the Fermi surface are at 300 K, without spin–orbit coupling. The plasma frequency is Drude's, unscreened. All electrons are taken to have one mean free path λ, which isn't calculated. Correlations that make electrons heavier are left out."], "structure": {"cell": {"a": 3.911, "c": 11.758}, "sites": [["Zn", "1a", 0, 0, 0], ["Zn", "2e", 0, 0.5, 0.5], ["Zn", "2g", 0, 0, 0.3327], ["Zn", "4i", 0, 0.5, 0.1649], ["Ga", "2h", 0.5, 0.5, 0.3327], ["Al", "1c", 0.5, 0.5, 0]], "relaxed_in": "r²SCAN", "starting_structure": "a calculated one from the Alexandria database"}, "values": {"plasma_frequency_eV": 10.58, "rms_fermi_velocity_1e5_m_per_s": 15.2, "resistivity_times_mean_free_path_1e-16_ohm_m2": 6.88, "lowest_plasma_frequency_eV": 10.04, "highest_plasma_frequency_eV": 10.84, "resistivity_times_mean_free_path_along_best_axis_1e-16_ohm_m2": 6.58, "resistivity_times_mean_free_path_along_worst_axis_1e-16_ohm_m2": 7.55}, "ground_state": {"method": "r²SCAN", "program": "dft", "energy_above_hull_meV_per_atom": 56, "magnetic_order": "none"}, "notes_on_the_results": {"notes": ["The plasma frequency is 10.84 eV in the ab plane and 10.04 along c, with a root mean square of 10.58. On their own k-mesh, these sums have 0.28 states per eV and atom at the Fermi level.", "The resistivity times λ is 6.58 × 10⁻¹⁶ Ω m² in the ab plane and 7.55 along c, with a harmonic mean of 6.88."]}, "run_times": {"this_property": ["r²SCAN single point with band energies (12 atoms, 256 k-points, bands at 56 k-points): 20 s on 4 vCPUs (AMD EPYC).", "r²SCAN single point with band energies, 20 runs (12 atoms, 256 k-points): from 10 s (bands at 126 k-points) to 23 s (bands at 612 k-points) on 16 vCPUs, summing to 5.6 min.", "BoltzTraP2, band interpolation and Boltzmann transport, 5 runs (12 atoms, 12 bands): from 25 s (126 irreducible k-points) to 45 s (1,836 irreducible k-points) on 4 vCPUs (AMD EPYC), summing to 2.5 min.", "BoltzTraP2, band interpolation and Boltzmann transport (12 atoms, 12 bands, 5,066 irreducible k-points): 2.8 min on 32 vCPUs (AMD EPYC).", "Together these used 3.2 vCPU-hours."]}}